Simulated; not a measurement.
{"material": "amorphous SiO₂/largely crystalline HfO₂ with an oxide layer of 75% P and 25% Ti", "family": "dipole layers between amorphous silica and largely crystalline hafnia", "design": {"dopant": "P", "codopant": "Ti", "share": 25}, "added_cations_1e14_per_cm2": {"P": 5.44, "Ti": 1.81}, "method": "Learned potentials made this structure. NEP89 quenched the two films, and PET-MAD relaxed them, and then, with every mass set to 25 u, melted the middle of the stack at 5000 K, held it at 3200 K for 4.5 ps, cooled it to 1400 K in 9 ps and then to 100 K, and relaxed it. r²SCAN at 500 eV (PAW, Γ point, dipole correction) then relaxed it for up to 12 steps, towards 0.12 eV/Å. Atoms tagged 0 stayed where the potentials put them, and those tagged 2 moved as one body. The undoped stacks' and crystalline oxides' values were calculated beforehand in the DFT code, with the same PAW files. A threshold shift is the vacuum step of a blank, which is the same stack with a layer of HfO₂, less this stack's. Each film's order is measured by the strongest Bragg peak of its outermost 12 cations, which is 1 in a perfect crystal. With only that many atoms, even a glass has a sizeable peak by chance. They are mostly atoms that are held during the melt, so either film can be less ordered nearer the layer. A cell counts only if a chain of bonds to oxygen joins the silica to the hafnia. By our own rule, a bond is within 1.25 times the sum of two covalent radii, or 3.1 Å for Ag, Cd, Hg, Tl, Pb, Bi and Po. This test wasn't applied to the blank's cells, or to those of the check against measurements. In trials with P alone, no chain of bonds joined the silica to the hafnia in 3 of 16 cells. The shift of such a cell is that of two separate faces with the oxide between them, and not of a bonded gate stack.", "check_against_measurements": "This method missed its check: for six elements, differences between mean shifts were 0.32 V off, where 0.25 was allowed and predicting no change gives 0.44. That supports a large change's direction, and not its size. The other quantities are unchecked. No measured shift was compared for P. Measured with Ti alone, in other stacks: about +0.25 V for 1 nm of its oxide (Maeng et al., Applied Physics Letters 96, 082905, 2010).", "limits": "There is no silicon channel, gate metal or fixed charge, and the layer was put at the interface by hand. The potentials have no explicit long-range electrostatics. PET-MAD's energies favour large dipoles more than r²SCAN's do, so it probably exaggerates differences between layers. The slab's free faces can set its gap. The melt's height is fixed by an assumed volume for each oxide, which the added thickness mostly repeats.", "zero_of_the_shifts": "The blank only adds HfO₂ to HfO₂, which should shift nothing, yet its vacuum step lies 0.26 ± 0.05 V from that of the stack with no layer, for an unknown cause. So the zero of these shifts is unsure by about that much, and those from the blank were mostly more negative than the measured ones.", "threshold_shift_of_all_cells_V": {"mean": -0.419, "standard_error": 0.09, "cells": 112, "mean_from_the_stack_with_no_layer": -0.178}, "r2SCAN": {"vacuum_step_hafnia_less_silica_eV": -1.298, "slab_gap_eV": 1.926, "highest_filled_state_shares": {"O": 0.93, "Si": 0.07, "Hf": 0.0, "Ti": 0.0, "P": 0.0}, "lowest_empty_state_shares": {"O": 0.19, "Si": 0.0, "Hf": 0.04, "Ti": 0.76, "P": 0.01}, "threshold_shift_V": 0.524, "largest_force_left_eV_per_angstrom": 0.078, "dopants": {"P": {"effective_coordination_number": 3.93, "oxygen_bond_angstrom": 1.537, "share_of_its_oxygens_on_Si": 0.3, "share_of_its_oxygens_on_Hf": 0.52}, "Ti": {"effective_coordination_number": 4.89, "oxygen_bond_angstrom": 1.933, "share_of_its_oxygens_on_Si": 0.0, "share_of_its_oxygens_on_Hf": 0.82}}, "strongest_Bragg_peak_of_the_outermost": {"Hf": 1.0, "Si": 0.51}, "fewest_bonds_to_cut_to_part_the_films": 3, "Si_O_Si_bridges": 44, "oxygens_on_one_Si": 8, "O_O_bonds": 0}, "structure_from_the_learned_potentials": {"cell_angstrom": [10.5, 10.5, 30.0], "elements": "O O O O O O Si O O O O Si O Si O O O O O O Si Si O O O Si O O Si Si O O Si O O O Si Si O O O Si O Si O Si O O O O O Si Si Si O O Si Si O Si O Si O Si O O O Si O O O Si O O O Hf O O O Hf Hf Hf O O O Hf Hf O O O O O O O O O O O Hf O O Hf O Hf O Hf O O Hf Hf O O Hf O O Hf Hf Hf O O O O O Hf Hf Hf O O O O O O Hf O O O Hf Hf O O Hf Hf O O Ti P O O O O O O Ti O O P O P O O O O O O P P O O O P O", "tags": "100011010110110101000100011010111101001101001011100110001101101100100010121122221211212212122221111112212112212121122112222121111212211211122212111111111111111111111111111", "positions_angstrom": [[10.21, 4.162, 12.162], [0.661, 9.747, 8.2], [6.392, 0.08, 5.935], [7.056, 6.276, 7.825], [8.911, 0.887, 11.729], [6.65, 4.536, 9.848], [3.548, 4.322, 8.447], [7.078, 5.113, 17.265], [1.014, 5.761, 5.577], [8.633, 9.457, 10.024], [3.856, 9.464, 12.089], [2.032, 4.522, 5.876], [3.813, 6.92, 11.662], [7.023, 9.67, 9.892], [0.21, 8.219, 6.082], [8.651, 2.242, 9.528], [8.786, 9.761, 6.925], [3.728, 5.334, 9.671], [6.623, 9.384, 8.35], [3.448, 2.837, 9.094], [7.683, 5.137, 8.756], [5.417, 9.245, 12.457], [4.848, 4.446, 7.478], [6.923, 8.059, 6.0], [3.56, 4.6, 5.224], [10.358, 5.994, 9.519], [5.15, 4.714, 11.908], [0.083, 6.417, 7.989], [1.702, 9.878, 9.443], [8.781, 2.547, 7.95], [5.771, 5.956, 19.419], [2.397, 4.684, 11.869], [2.896, 8.24, 11.581], [2.408, 8.539, 10.067], [0.452, 0.403, 5.822], [1.314, 2.297, 11.061], [10.4, 6.648, 6.379], [6.131, 1.59, 6.503], [0.717, 4.684, 9.858], [9.416, 6.843, 16.597], [1.228, 3.154, 5.427], [1.152, 3.807, 11.185], [7.602, 1.926, 7.062], [0.953, 1.858, 6.388], [0.188, 7.121, 10.641], [5.069, 4.354, 5.871], [8.772, 5.806, 9.751], [6.255, 8.868, 11.113], [7.122, 2.814, 11.733], [2.431, 1.623, 6.998], [10.278, 2.245, 7.442], [9.656, 10.064, 11.161], [7.844, 1.696, 10.818], [3.51, 1.493, 8.19], [5.62, 2.829, 5.551], [5.017, 1.381, 7.656], [5.461, 8.175, 15.225], [6.644, 4.327, 11.458], [8.871, 6.285, 5.892], [3.754, 5.353, 11.293], [0.651, 10.291, 10.621], [7.275, 6.494, 6.234], [7.836, 5.178, 12.332], [0.12, 7.625, 12.163], [2.263, 4.556, 7.488], [8.531, 4.134, 7.818], [6.684, 0.723, 10.243], [10.399, 9.663, 6.755], [6.222, 5.468, 5.479], [3.064, 0.186, 8.999], [9.711, 8.938, 12.341], [7.186, 9.444, 6.814], [6.107, 9.621, 15.597], [4.063, 10.302, 24.763], [1.786, 9.627, 19.973], [9.257, 7.875, 20.549], [9.299, 2.655, 22.762], [7.559, 7.862, 24.718], [7.565, 10.304, 24.766], [5.81, 3.903, 24.346], [5.827, 2.661, 20.581], [7.562, 1.244, 23.241], [9.327, 1.847, 19.296], [7.434, 1.41, 21.088], [4.06, 2.609, 24.713], [0.443, 0.529, 19.331], [4.065, 6.489, 23.24], [9.312, 0.125, 22.952], [8.568, 9.219, 17.335], [4.059, 5.052, 24.771], [6.853, 9.162, 19.984], [2.305, 2.649, 22.76], [0.565, 5.049, 24.776], [9.307, 7.903, 22.76], [5.814, 0.126, 22.948], [7.615, 4.144, 20.923], [0.224, 4.462, 16.244], [1.806, 7.486, 16.924], [2.295, 2.944, 20.702], [7.619, 6.768, 21.132], [2.243, 1.629, 19.128], [5.814, 9.154, 24.338], [5.808, 2.652, 22.758], [4.065, 5.023, 18.541], [7.56, 5.054, 24.775], [9.48, 3.231, 20.709], [3.988, 1.47, 21.145], [0.555, 2.607, 24.716], [9.309, 3.904, 24.35], [5.742, 7.659, 20.607], [5.814, 5.373, 22.956], [4.194, 9.108, 20.599], [7.562, 6.492, 23.246], [0.73, 4.107, 20.862], [3.96, 6.627, 21.166], [2.316, 9.151, 24.338], [0.566, 6.486, 23.243], [7.65, 0.353, 19.35], [8.024, 7.201, 18.729], [2.321, 7.898, 22.754], [7.554, 2.61, 24.718], [4.069, 7.86, 24.711], [9.313, 5.376, 22.963], [2.448, 7.867, 20.652], [4.062, 1.24, 23.238], [0.405, 5.785, 17.81], [0.57, 7.071, 21.058], [6.81, 3.361, 18.89], [0.589, 1.549, 21.142], [0.57, 7.857, 24.71], [4.103, 3.864, 20.27], [2.313, 5.371, 22.953], [9.313, 9.155, 24.343], [10.49, 0.554, 17.316], [9.434, 4.93, 19.034], [0.563, 10.298, 24.769], [6.386, 2.917, 16.896], [3.742, 0.199, 19.471], [4.598, 3.369, 17.544], [2.31, 0.123, 22.95], [0.561, 1.239, 23.243], [2.311, 3.902, 24.346], [4.691, 5.809, 16.736], [5.814, 7.901, 22.754], [9.103, 1.025, 16.363], [9.003, 7.827, 17.677], [9.074, 4.457, 14.359], [6.111, 0.044, 13.253], [4.06, 8.09, 16.026], [8.129, 0.342, 14.783], [5.592, 1.035, 19.209], [6.129, 4.371, 15.241], [7.507, 5.163, 19.319], [9.401, 9.81, 20.079], [1.633, 7.978, 12.593], [9.264, 5.048, 12.926], [10.304, 7.72, 18.648], [6.079, 5.563, 16.179], [7.557, 1.116, 17.394], [10.303, 2.226, 15.045], [2.07, 5.057, 18.571], [3.228, 9.626, 17.704], [3.593, 7.362, 18.598], [6.499, 6.96, 15.598], [3.111, 8.14, 17.316], [9.758, 3.549, 15.514], [8.576, 3.079, 16.384], [5.412, 8.1, 13.619], [9.863, 6.461, 13.097], [6.606, 0.333, 14.727], [5.972, 1.591, 15.256]]}, "structure_after_r2SCAN": {"cell_angstrom": [10.5, 10.5, 30.0], "elements": "O O O O O O Si O O O O Si O Si O O O O O O Si Si O O O Si O O Si Si O O Si O O O Si Si O O O Si O Si O Si O O O O O Si Si Si O O Si Si O Si O Si O Si O O O Si O O O Si O O O Hf O O O Hf Hf Hf O O O Hf Hf O O O O O O O O O O O Hf O O Hf O Hf O Hf O O Hf Hf O O Hf O O Hf Hf Hf O O O O O Hf Hf Hf O O O O O O Hf O O O Hf Hf O O Hf Hf O O Ti P O O O O O O Ti O O P O P O O O O O O P P O O O P O", "tags": "100011010110110101000100011010111101001101001011100110001101101100100010121122221211212212122221111112212112212121122112222121111212211211122212111111111111111111111111111", "positions_angstrom": [[10.15, 4.152, 12.046], [0.661, 9.747, 8.2], [6.392, 0.08, 5.935], [7.056, 6.276, 7.825], [8.934, 0.886, 11.723], [6.643, 4.524, 9.832], [3.548, 4.322, 8.447], [7.142, 4.981, 17.028], [1.014, 5.761, 5.577], [8.655, 9.466, 10.008], [3.85, 9.406, 12.034], [2.032, 4.522, 5.876], [3.748, 6.861, 11.668], [7.048, 9.658, 9.872], [0.21, 8.219, 6.082], [8.643, 2.226, 9.52], [8.786, 9.761, 6.925], [3.716, 5.336, 9.665], [6.623, 9.384, 8.35], [3.448, 2.837, 9.094], [7.683, 5.137, 8.756], [5.414, 9.146, 12.324], [4.848, 4.446, 7.478], [6.923, 8.059, 6.0], [3.56, 4.6, 5.224], [10.359, 5.98, 9.509], [5.117, 4.664, 11.887], [0.083, 6.417, 7.989], [1.71, 9.861, 9.437], [8.781, 2.547, 7.95], [5.846, 5.85, 19.155], [2.364, 4.605, 11.829], [2.861, 8.195, 11.548], [2.408, 8.499, 10.023], [0.452, 0.403, 5.822], [1.24, 2.248, 10.979], [10.4, 6.648, 6.379], [6.131, 1.59, 6.503], [0.721, 4.666, 9.803], [9.484, 6.705, 16.335], [1.228, 3.154, 5.427], [1.118, 3.752, 11.116], [7.602, 1.926, 7.062], [0.953, 1.858, 6.388], [0.191, 7.103, 10.628], [5.069, 4.354, 5.871], [8.773, 5.801, 9.75], [6.238, 8.774, 10.983], [7.128, 2.807, 11.721], [2.431, 1.623, 6.998], [10.278, 2.245, 7.442], [9.671, 10.059, 11.161], [7.856, 1.682, 10.819], [3.51, 1.493, 8.19], [5.62, 2.829, 5.551], [5.017, 1.381, 7.656], [5.53, 8.032, 15.027], [6.618, 4.305, 11.439], [8.871, 6.285, 5.892], [3.717, 5.3, 11.286], [0.674, 10.235, 10.637], [7.275, 6.494, 6.234], [7.799, 5.193, 12.288], [0.095, 7.613, 12.145], [2.263, 4.556, 7.488], [8.531, 4.134, 7.818], [6.695, 0.694, 10.268], [10.399, 9.663, 6.755], [6.222, 5.468, 5.479], [3.064, 0.186, 8.999], [9.678, 8.917, 12.328], [7.186, 9.444, 6.814], [6.16, 9.478, 15.42], [4.13, 10.22, 24.489], [1.873, 9.545, 19.72], [9.315, 7.789, 20.277], [9.367, 2.574, 22.488], [7.627, 7.78, 24.444], [7.632, 10.223, 24.492], [5.878, 3.821, 24.072], [5.892, 2.55, 20.315], [7.629, 1.163, 22.966], [9.415, 1.742, 19.018], [7.522, 1.319, 20.818], [4.128, 2.527, 24.439], [0.534, 0.435, 19.049], [4.133, 6.407, 22.966], [9.38, 0.043, 22.678], [8.626, 9.075, 17.064], [4.127, 4.97, 24.497], [6.981, 9.048, 19.755], [2.373, 2.567, 22.486], [0.633, 4.967, 24.501], [9.375, 7.821, 22.486], [5.882, 0.044, 22.674], [7.677, 4.045, 20.676], [0.306, 4.314, 16.046], [1.856, 7.358, 16.67], [2.355, 2.852, 20.427], [7.688, 6.661, 20.867], [2.317, 1.538, 18.848], [5.882, 9.072, 24.064], [5.875, 2.571, 22.483], [4.132, 4.918, 18.304], [7.628, 4.972, 24.501], [9.543, 3.119, 20.439], [4.047, 1.364, 20.866], [0.623, 2.525, 24.442], [9.377, 3.822, 24.076], [5.826, 7.561, 20.339], [5.881, 5.292, 22.682], [4.283, 9.006, 20.293], [7.63, 6.41, 22.971], [0.787, 4.004, 20.604], [4.032, 6.541, 20.89], [2.383, 9.069, 24.064], [0.633, 6.404, 22.969], [7.746, 0.244, 19.094], [8.09, 7.076, 18.462], [2.389, 7.816, 22.479], [7.622, 2.529, 24.444], [4.137, 7.778, 24.437], [9.381, 5.295, 22.689], [2.516, 7.78, 20.382], [4.129, 1.158, 22.964], [0.481, 5.669, 17.576], [0.636, 6.984, 20.787], [6.903, 3.231, 18.653], [0.66, 1.458, 20.865], [0.638, 7.775, 24.436], [4.177, 3.769, 20.032], [2.381, 5.289, 22.679], [9.38, 9.074, 24.069], [10.558, 0.407, 17.043], [9.5, 4.811, 18.792], [0.631, 10.216, 24.495], [6.43, 2.783, 16.67], [3.817, 0.105, 19.191], [4.667, 3.244, 17.335], [2.378, 0.041, 22.675], [0.628, 1.157, 22.969], [2.379, 3.821, 24.072], [4.76, 5.672, 16.492], [5.882, 7.82, 22.479], [9.175, 0.916, 16.105], [9.068, 7.692, 17.407], [9.064, 4.39, 14.255], [6.126, -0.068, 13.096], [4.113, 7.94, 15.788], [8.156, 0.222, 14.566], [5.676, 0.917, 18.943], [6.2, 4.236, 15.004], [7.578, 5.044, 19.07], [9.502, 9.715, 19.808], [1.606, 7.973, 12.575], [9.235, 5.03, 12.844], [10.366, 7.603, 18.387], [6.149, 5.423, 15.944], [7.638, 0.987, 17.149], [10.309, 2.137, 14.781], [2.135, 4.937, 18.343], [3.273, 9.501, 17.437], [3.645, 7.238, 18.335], [6.578, 6.825, 15.389], [3.157, 8.017, 17.06], [9.798, 3.441, 15.33], [8.654, 2.958, 16.235], [5.476, 7.964, 13.432], [9.848, 6.428, 13.059], [6.637, 0.199, 14.554], [5.987, 1.446, 15.085]]}, "notes_on_the_results": {"note": "This is one small cell. Its step scatters from cell to cell by 0.6 to 1.2 V, depending on the layer, so only the mean of many is a prediction. A state's shares are as the DFT code divides it among the atoms, and another division would give other shares. In 32 of the 112 cells in the mean, cutting 3 bonds or fewer would part the two films. The other 80 have a mean shift of −0.44 ± 0.11 V."}, "run_times": ["melt and quench of 2 cells with the learned potential PET-MAD, 64 runs (171 atoms): 2,286 to 6,537 s each on 4 vCPUs (AMD EPYC, Intel Xeon).", "r²SCAN relaxation, 127 runs (171 atoms): 95 to 1,172 s each on 16 vCPUs (AMD EPYC, Intel Xeon).", "HSE06 single point, 3 runs (171 atoms): 509 to 821 s each on 16 vCPUs (AMD EPYC, Intel Xeon)."]}